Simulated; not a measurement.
{"formula": "InPuSnBr6", "space_group": "P-31c", "property": "magnetic ground state among collinear orders", "method": {"name": "r²SCAN+rVV10", "program": "dft", "known_error": "On compounds of Ce, Yb and the actinides in our tests, it told rightly whether a magnet has a net moment or is an antiferromagnet in 29 of 41, and gave moments to 30 of 43 that have no magnetic order."}, "notes": ["The moments are spins alone, and a site's is that within a sphere whose radius is about 0.4 of its atom's shortest bond.", "The values with spin–orbit coupling rest on a further run, with no atom moved and the spins started along c. All the others leave it out. A small change in an actinide's spin doesn't show that the coupling matters little.", "A partly filled 5f shell has several states in r²SCAN, and a calculation can end in one that is up to 0.1 eV per atom above the lowest, with another gap and another ranking of the magnetic orders.", "The moments on plutonium are the spins alone, without the orbital moment, which opposes the spin and is usually as large or larger. The real moments on plutonium, and their order, may be quite different, or they may vanish. With five 5f electrons plutonium's real moment is about 1 μB at most, and with six it is zero, so a larger spin here doesn't mean a larger real moment.", "r²SCAN puts the filled 5f levels of plutonium too high and the empty ones too low, so the real gap may be much wider than r²SCAN's, as it was by 1.5 to 2 eV in our tests of three dioxides."], "caution": "Some of these results are doubtful; see the notes after them.", "values": {"magnetic_order": "ferromagnetic", "kind_of_order_is_decided_in_this_method": false, "net_moment_μB_per_formula_unit": 5.0, "magnetisation_T": 0.18, "site_moments_μB": {"Pu": 4.81}, "with_spin_orbit": {"sizes_of_spin_moments_μB": {"Pu": 4.64}, "net_spin_moment_μB_per_formula_unit": 4.86}, "without_it_on_the_same_k_points": {"sizes_of_spin_moments_μB": {"Pu": 4.8}, "net_spin_moment_μB_per_formula_unit": 5.0}, "list_of_orders_from_another_structure_or_filling": [{"order": "spins opposed in 2/3 of the Pu–Pu pairs at 7.48 Å and 2/3 at 8.10 Å", "energy_meV_per_magnetic_atom": -41}, {"order": "spins opposed in 2/3 of the Pu–Pu pairs at 7.48 Å and half at 8.10 Å", "energy_meV_per_magnetic_atom": -41}, {"order": "spins opposed in 2/3 of the Pu–Pu pairs at 7.48 Å and 1/3 at 8.10 Å", "energy_meV_per_magnetic_atom": -41}, {"order": "parallel spins", "energy_meV_per_magnetic_atom": 0}]}, "structure": {"cell": {"a": 7.569, "c": 13.386}, "sites": [["In", "2b", 0, 0, 0], ["Pu", "2c", "1/3", "2/3", 0.25], ["Sn", "2d", "2/3", "1/3", 0.25], ["Br", "12i", 0.0089, 0.3673, 0.1276]], "relaxed_in": "r²SCAN+rVV10", "starting_structure": "a calculated one from the Alexandria database"}, "ground_state": {"method": "r²SCAN+rVV10", "program": "dft", "energy_above_hull_meV_per_atom": 53}, "notes_on_the_results": {"notes": ["By their coarse meshes of k-points, the list's energies can be several meV off.", "The magnetic order is undecided, since the lowest states are too close to rank with confidence. One of them has opposed spins and no net moment, and the values are for another.", "This is the lowest state found from six collinear starts. The list's distances and energies, per Pu, are from rougher runs with fewer k-points, on the structure to which parallel spins first relaxed. With the two compared states relaxed and with the full k-points, the best other state lies 0.1 meV per Pu higher. The gap depends on the order: in r²SCAN+rVV10 and on the same k-points, another state, with opposed spins and no net moment, has a gap that is 0.10 eV wider. The list leaves out further states, from +0.1 up.", "Parallel spins gain 58 meV per Pu by a distortion that changes the crystal's symmetry, to which an opposed order led, and the comparison allows for that. Much of that gain may come from another filling of the f orbitals, and not from the atoms' moves.", "A distortion to a lower symmetry strains the crystal by up to 0.5% and shifts atoms by up to 0.04 Å, which is averaged out in the structure that is given. Before that averaging, Pu has 6 Br (4 at 2.87 and 2 at 2.89 Å).", "The list is from before parallel spins gained 58 meV per Pu, so its differences hold much of that gain, and aren't couplings of the spins."]}}